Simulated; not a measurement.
{"series": "Core levels after adsorption of compounds of Mo on bare cubic TaN(100), distorted", "what_changes": "the ligands", "about": "These values are gathered from the members' own records, and the series may have further members that aren't given here. A pair of members is compared in the methods that have both. The methods disagree on it if two put it in opposite orders, each by more than any stated margin, and it's otherwise too close to tell if one is within that margin. Signs are counted likewise. A percentage is null where the mean size is within the margin. Agreement between methods doesn't show that they're right.", "quantities": [{"quantity": "Mo 3d5/2 binding energy from the Fermi level, in eV", "methods_and_checks": ["Plane-wave PAW DFT in VASP 6.6.1, as the difference of total energies with and without a core hole, corrected on a surface for the hole's periodic images. Each functional takes the same structure, which r²SCAN+rVV10 in our DFT code relaxed, mostly from a learned potential's proposal. Each element's binding energies are tied to one measured line, so the functionals' agreement on their size shows little, and it's their changes between members that test them. The runs have a frozen core, and on our test molecules r²SCAN's 2p shifts of Al, Si, P and S were on average 6 to 7% larger than all-electron PySCF's, by up to 0.6 eV, and some metals' were off by as large a share or more. A small shift whose initial- and final-state parts nearly cancel can be off by a larger one. A member with unlike atoms of an element gives the sort that its note names. Unless the quantity names an element, that atom can be of another element from one member to the next, as the one that binds comes first. Outside metals each face has its own zero, its vacuum level, so a change of binding energy between faces includes that of their potentials, and spectra wouldn't show it as it stands. Members can differ in their site and coverage, and their own records have the known errors."], "members": [{"member": "MoO2Cl2", "note": "3d5/2 of Mo in MoO2Cl2, bonded to 2 O and 2 Cl, and to N of the surface; its own record has a doubt; its sort is unchecked against measurements. Here the slab is probably too thin or too distorted, so Ta's lines may be off by 0.8 eV, which can be most of a shift, and others are less sure.", "r²SCAN": 228.68, "RPBE": 228.59, "PBEsol": 228.59}, {"member": "MoOCl4", "note": "3d5/2 of Mo in MoOCl4, bonded to O and 4 Cl, and to N and Ta of the surface; its own record has a doubt; its sort is unchecked against measurements. Here the slab is probably too thin or too distorted, so Ta's lines may be off by 0.8 eV, which can be most of a shift, and others are less sure.", "r²SCAN": 228.4, "RPBE": 228.36, "PBEsol": 228.38}, {"member": "MoCl5", "note": "3d5/2 of Mo in MoCl5, bonded to 5 Cl, and to N and 2 Ta of the surface; its own record has a doubt; its sort is unchecked against measurements. Here the slab is probably too thin or too distorted, so Ta's lines may be off by 0.8 eV, which can be most of a shift, and others are less sure.", "r²SCAN": 228.35, "RPBE": 228.29, "PBEsol": 228.32}, {"member": "MoF6", "note": "3d5/2 of Mo in MoF6, bonded to 6 F, and to N of the surface; its own record has a doubt; its sort is unchecked against measurements. Here the slab is probably too thin or too distorted, so Ta's lines may be off by 0.8 eV, which can be most of a shift, and others are less sure.", "r²SCAN": 230.09, "RPBE": 229.95, "PBEsol": 229.97}, {"member": "Mo(CO)6", "note": "Here the slab is probably too thin or too distorted, so Ta's lines may be off by 0.8 eV, which can be most of a shift, and others are less sure.", "r²SCAN": 228.13, "RPBE": 228.12, "PBEsol": 228.06}], "agreement": {"margin": 0.1, "all methods": {"on_each_member's_sign": {"agree": 5, "disagree": 0}, "on_each_pair's_order": {"agree": 9, "disagree": 0, "too_close_to_tell": 1}}, "RPBE against r²SCAN": {"on_each_member's_sign": {"agree": 5, "disagree": 0}, "on_each_pair's_order": {"agree": 9, "disagree": 0, "too_close_to_tell": 1}, "mean_difference": -0.068, "mean_absolute_difference_as_percent_of_the_mean_size": 0.0, "mean_absolute_difference_in_changes_between_members_as_percent_of_their_mean_size": 7.3}, "PBEsol against r²SCAN": {"on_each_member's_sign": {"agree": 5, "disagree": 0}, "on_each_pair's_order": {"agree": 9, "disagree": 0, "too_close_to_tell": 1}, "mean_difference": -0.066, "mean_absolute_difference_as_percent_of_the_mean_size": 0.0, "mean_absolute_difference_in_changes_between_members_as_percent_of_their_mean_size": 6.1}}}, {"quantity": "shift of the named atom's line from the free molecule's, in eV", "methods_and_checks": ["Plane-wave PAW DFT in VASP 6.6.1, as the difference of total energies with and without a core hole, corrected on a surface for the hole's periodic images. Each functional takes the same structure, which r²SCAN+rVV10 in our DFT code relaxed, mostly from a learned potential's proposal. Each element's binding energies are tied to one measured line, so the functionals' agreement on their size shows little, and it's their changes between members that test them. The runs have a frozen core, and on our test molecules r²SCAN's 2p shifts of Al, Si, P and S were on average 6 to 7% larger than all-electron PySCF's, by up to 0.6 eV, and some metals' were off by as large a share or more. A small shift whose initial- and final-state parts nearly cancel can be off by a larger one. A member with unlike atoms of an element gives the sort that its note names. Unless the quantity names an element, that atom can be of another element from one member to the next, as the one that binds comes first. Outside metals each face has its own zero, its vacuum level, so a change of binding energy between faces includes that of their potentials, and spectra wouldn't show it as it stands. Members can differ in their site and coverage, and their own records have the known errors."], "members": [{"member": "MoO2Cl2", "note": "3d5/2 of Mo in MoO2Cl2, bonded to 2 O and 2 Cl, and to N of the surface; counted from free MoO2Cl2's Mo bonded to 2 O and 2 Cl; its own record has a doubt; its sort is unchecked against measurements. Here the slab is probably too thin or too distorted, so Ta's lines may be off by 0.8 eV, which can be most of a shift, and others are less sure.", "r²SCAN": -7.65, "RPBE": -7.38, "PBEsol": -7.06}, {"member": "MoOCl4", "note": "3d5/2 of Mo in MoOCl4, bonded to O and 4 Cl, and to N and Ta of the surface; counted from free MoOCl4's Mo bonded to O and 4 Cl; its own record has a doubt; its sort is unchecked against measurements. Here the slab is probably too thin or too distorted, so Ta's lines may be off by 0.8 eV, which can be most of a shift, and others are less sure.", "r²SCAN": -8.4, "RPBE": -8.01, "PBEsol": -7.66}, {"member": "MoF6", "note": "3d5/2 of Mo in MoF6, bonded to 6 F, and to N of the surface; counted from free MoF6's Mo bonded to 6 F; its own record has a doubt; its sort is unchecked against measurements. Here the slab is probably too thin or too distorted, so Ta's lines may be off by 0.8 eV, which can be most of a shift, and others are less sure.", "r²SCAN": -10.3, "RPBE": -9.79, "PBEsol": -9.46}, {"member": "Mo(CO)6", "note": "Here the slab is probably too thin or too distorted, so Ta's lines may be off by 0.8 eV, which can be most of a shift, and others are less sure.", "r²SCAN": -3.44, "RPBE": -3.41, "PBEsol": -3.25}], "agreement": {"margin": 0.1, "all methods": {"on_each_member's_sign": {"agree": 4, "disagree": 0}, "on_each_pair's_order": {"agree": 6, "disagree": 0}}, "RPBE against r²SCAN": {"on_each_member's_sign": {"agree": 4, "disagree": 0}, "on_each_pair's_order": {"agree": 6, "disagree": 0}, "mean_difference": 0.3, "mean_absolute_difference_as_percent_of_the_mean_size": 4.0, "mean_absolute_difference_in_changes_between_members_as_percent_of_their_mean_size": 7.3}, "PBEsol against r²SCAN": {"on_each_member's_sign": {"agree": 4, "disagree": 0}, "on_each_pair's_order": {"agree": 6, "disagree": 0}, "mean_difference": 0.59, "mean_absolute_difference_as_percent_of_the_mean_size": 7.9, "mean_absolute_difference_in_changes_between_members_as_percent_of_their_mean_size": 9.8}}}, {"quantity": "Cl 2p3/2 binding energy from the Fermi level, in eV", "methods_and_checks": ["Plane-wave PAW DFT in VASP 6.6.1, as the difference of total energies with and without a core hole, corrected on a surface for the hole's periodic images. Each functional takes the same structure, which r²SCAN+rVV10 in our DFT code relaxed, mostly from a learned potential's proposal. Each element's binding energies are tied to one measured line, so the functionals' agreement on their size shows little, and it's their changes between members that test them. The runs have a frozen core, and on our test molecules r²SCAN's 2p shifts of Al, Si, P and S were on average 6 to 7% larger than all-electron PySCF's, by up to 0.6 eV, and some metals' were off by as large a share or more. A small shift whose initial- and final-state parts nearly cancel can be off by a larger one. A member with unlike atoms of an element gives the sort that its note names. Unless the quantity names an element, that atom can be of another element from one member to the next, as the one that binds comes first. Outside metals each face has its own zero, its vacuum level, so a change of binding energy between faces includes that of their potentials, and spectra wouldn't show it as it stands. Members can differ in their site and coverage, and their own records have the known errors."], "members": [{"member": "MoO2Cl2", "note": "2p3/2 of Cl in MoO2Cl2, bonded to Mo, and to Ta of the surface; its own record has a doubt; its sort is unchecked against measurements. Here the slab is probably too thin or too distorted, so Ta's lines may be off by 0.8 eV, which can be most of a shift, and others are less sure.", "r²SCAN": 199.22, "RPBE": 199.23, "PBEsol": 199.23}, {"member": "MoOCl4", "note": "2p3/2 of Cl in MoOCl4, bonded to Mo, and to Ta of the surface; the mean of 2 at 198.90 and 1 at 199.32 in r²SCAN; its own record has a doubt; its sort is unchecked against measurements. Here the slab is probably too thin or too distorted, so Ta's lines may be off by 0.8 eV, which can be most of a shift, and others are less sure.", "r²SCAN": 199.04, "RPBE": 199.08, "PBEsol": 199.09}, {"member": "MoCl5", "note": "2p3/2 of Cl in MoCl5, bonded to Mo, and to Ta of the surface; the mean of 2 at 199.04 and 2 at 199.27 in r²SCAN; its own record has a doubt; its sort is unchecked against measurements. Here the slab is probably too thin or too distorted, so Ta's lines may be off by 0.8 eV, which can be most of a shift, and others are less sure.", "r²SCAN": 199.15, "RPBE": 199.16, "PBEsol": 199.18}], "agreement": {"margin": 0.1, "all methods": {"on_each_member's_sign": {"agree": 3, "disagree": 0}, "on_each_pair's_order": {"agree": 1, "disagree": 0, "too_close_to_tell": 2}}, "RPBE against r²SCAN": {"on_each_member's_sign": {"agree": 3, "disagree": 0}, "on_each_pair's_order": {"agree": 1, "disagree": 0, "too_close_to_tell": 2}, "mean_difference": 0.02, "mean_absolute_difference_as_percent_of_the_mean_size": 0.0, "mean_absolute_difference_in_changes_between_members_as_percent_of_their_mean_size": 16.7}, "PBEsol against r²SCAN": {"on_each_member's_sign": {"agree": 3, "disagree": 0}, "on_each_pair's_order": {"agree": 1, "disagree": 0, "too_close_to_tell": 2}, "mean_difference": 0.03, "mean_absolute_difference_as_percent_of_the_mean_size": 0.0, "mean_absolute_difference_in_changes_between_members_as_percent_of_their_mean_size": 22.2}}}, {"quantity": "O 1s binding energy from the Fermi level, in eV", "methods_and_checks": ["Plane-wave PAW DFT in VASP 6.6.1, as the difference of total energies with and without a core hole, corrected on a surface for the hole's periodic images. Each functional takes the same structure, which r²SCAN+rVV10 in our DFT code relaxed, mostly from a learned potential's proposal. Each element's binding energies are tied to one measured line, so the functionals' agreement on their size shows little, and it's their changes between members that test them. The runs have a frozen core, and on our test molecules r²SCAN's 2p shifts of Al, Si, P and S were on average 6 to 7% larger than all-electron PySCF's, by up to 0.6 eV, and some metals' were off by as large a share or more. A small shift whose initial- and final-state parts nearly cancel can be off by a larger one. A member with unlike atoms of an element gives the sort that its note names. Unless the quantity names an element, that atom can be of another element from one member to the next, as the one that binds comes first. Outside metals each face has its own zero, its vacuum level, so a change of binding energy between faces includes that of their potentials, and spectra wouldn't show it as it stands. Members can differ in their site and coverage, and their own records have the known errors."], "members": [{"member": "MoO2Cl2", "note": "1s of O in MoO2Cl2, bonded to Mo, and to Ta of the surface; its own record has a doubt; its sort is unchecked against measurements. Here the slab is probably too thin or too distorted, so Ta's lines may be off by 0.8 eV, which can be most of a shift, and others are less sure.", "r²SCAN": 530.12, "RPBE": 530.13, "PBEsol": 530.28}, {"member": "MoOCl4", "note": "1s of O in MoOCl4, bonded to Mo, and to Ta of the surface; its own record has a doubt; its sort is unchecked against measurements. Here the slab is probably too thin or too distorted, so Ta's lines may be off by 0.8 eV, which can be most of a shift, and others are less sure.", "r²SCAN": 529.74, "RPBE": 529.8, "PBEsol": 529.97}, {"member": "Mo(CO)6", "note": "Here the slab is probably too thin or too distorted, so Ta's lines may be off by 0.8 eV, which can be most of a shift, and others are less sure.", "r²SCAN": 532.23, "RPBE": 532.16, "PBEsol": 532.3}], "agreement": {"margin": 0.1, "all methods": {"on_each_member's_sign": {"agree": 3, "disagree": 0}, "on_each_pair's_order": {"agree": 3, "disagree": 0}}, "RPBE against r²SCAN": {"on_each_member's_sign": {"agree": 3, "disagree": 0}, "on_each_pair's_order": {"agree": 3, "disagree": 0}, "mean_difference": 0.0, "mean_absolute_difference_as_percent_of_the_mean_size": 0.0, "mean_absolute_difference_in_changes_between_members_as_percent_of_their_mean_size": 5.2}, "PBEsol against r²SCAN": {"on_each_member's_sign": {"agree": 3, "disagree": 0}, "on_each_pair's_order": {"agree": 3, "disagree": 0}, "mean_difference": 0.153, "mean_absolute_difference_as_percent_of_the_mean_size": 0.0, "mean_absolute_difference_in_changes_between_members_as_percent_of_their_mean_size": 6.4}}}, {"quantity": "shift from the substrate's own line, of a surface atom that the species has changed, in eV", "methods_and_checks": ["Plane-wave PAW DFT in VASP 6.6.1, as the difference of total energies with and without a core hole, corrected on a surface for the hole's periodic images. Each functional takes the same structure, which r²SCAN+rVV10 in our DFT code relaxed, mostly from a learned potential's proposal. Each element's binding energies are tied to one measured line, so the functionals' agreement on their size shows little, and it's their changes between members that test them. The runs have a frozen core, and on our test molecules r²SCAN's 2p shifts of Al, Si, P and S were on average 6 to 7% larger than all-electron PySCF's, by up to 0.6 eV, and some metals' were off by as large a share or more. A small shift whose initial- and final-state parts nearly cancel can be off by a larger one. A member with unlike atoms of an element gives the sort that its note names. Unless the quantity names an element, that atom can be of another element from one member to the next, as the one that binds comes first. Outside metals each face has its own zero, its vacuum level, so a change of binding energy between faces includes that of their potentials, and spectra wouldn't show it as it stands. Members can differ in their site and coverage, and their own records have the known errors."], "members": [{"member": "MoO2Cl2", "note": "4f7/2 of surface Ta bonded to 5 N, and to O of the species; its own record has a doubt; its sort is unchecked against measurements. Here the slab is probably too thin or too distorted, so Ta's lines may be off by 0.8 eV, which can be most of a shift, and others are less sure.", "r²SCAN": 0.27, "RPBE": 0.16, "PBEsol": 0.12}, {"member": "MoOCl4", "note": "4f7/2 of surface Ta bonded to 5 N, and to O of the species; its own record has a doubt; its sort is unchecked against measurements. Here the slab is probably too thin or too distorted, so Ta's lines may be off by 0.8 eV, which can be most of a shift, and others are less sure.", "r²SCAN": 0.25, "RPBE": 0.13, "PBEsol": 0.09}, {"member": "MoCl5", "note": "4f7/2 of surface Ta bonded to 5 N, and to Cl and Mo of the species; its own record has a doubt; its sort is unchecked against measurements. Here the slab is probably too thin or too distorted, so Ta's lines may be off by 0.8 eV, which can be most of a shift, and others are less sure.", "r²SCAN": 0.02, "RPBE": 0.01, "PBEsol": 0.02}, {"member": "MoF6", "note": "4f7/2 of surface Ta bonded to 5 N, and to F of the species; its own record has a doubt; its sort is unchecked against measurements. Here the slab is probably too thin or too distorted, so Ta's lines may be off by 0.8 eV, which can be most of a shift, and others are less sure.", "r²SCAN": 0.12, "RPBE": 0.06, "PBEsol": 0.04}, {"member": "Mo(CO)6", "note": "4f7/2 of surface Ta bonded to 5 N, and to C of the species; its own record has a doubt; its sort is unchecked against measurements. Here the slab is probably too thin or too distorted, so Ta's lines may be off by 0.8 eV, which can be most of a shift, and others are less sure.", "r²SCAN": -0.54, "RPBE": -0.54, "PBEsol": -0.55}], "agreement": {"margin": 0.1, "all methods": {"on_each_member's_sign": {"agree": 2, "disagree": 0, "too_close_to_tell": 3}, "on_each_pair's_order": {"agree": 4, "disagree": 0, "too_close_to_tell": 6}}, "RPBE against r²SCAN": {"on_each_member's_sign": {"agree": 3, "disagree": 0, "too_close_to_tell": 2}, "on_each_pair's_order": {"agree": 6, "disagree": 0, "too_close_to_tell": 4}, "mean_difference": -0.06, "mean_absolute_difference_as_percent_of_the_mean_size": 25.0, "mean_absolute_difference_in_changes_between_members_as_percent_of_their_mean_size": 18.4}, "PBEsol against r²SCAN": {"on_each_member's_sign": {"agree": 2, "disagree": 0, "too_close_to_tell": 3}, "on_each_pair's_order": {"agree": 4, "disagree": 0, "too_close_to_tell": 6}, "mean_difference": -0.08, "mean_absolute_difference_as_percent_of_the_mean_size": 33.3, "mean_absolute_difference_in_changes_between_members_as_percent_of_their_mean_size": 24.9}}}]}